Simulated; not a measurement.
{"material": "Rh₂Sb on ZnO(000-1)", "family": "contacts to zinc oxide and gallium oxide", "design": {"semiconductor": "ZnO", "face": "(000-1)", "contact": "Rh2Sb"}, "name": "Rh₂Sb on ZnO(000-1)", "semiconductor": "ZnO", "semiconductor_face": "(000-1)", "contact": "Rh2Sb", "contact_structure": "relaxed from COD 7222905", "contact_space_group": "Pnma", "spin": "none, so any magnetic order is left out", "terminating_element": null, "segregated_element": null, "method": "Periodic cells of alternating semiconductor and contact, each with two interfaces and its own orientation of the contact, which takes the strain. The learned potential PET-MAD chose each cell's endings and arrangement. Our DFT code then relaxed all but the semiconductor's middle in r²SCAN (PAW, 480 eV). A barrier joins r²SCAN's Fermi level to the bulk's HSE06 band edges through the electrostatic potential in that middle, with spin–orbit coupling in the valence edge. It is the named face's, and the interface energy is the mean of that face's and the opposite one's. The interface energy is against the bulk semiconductor and the strained contact, whose strain energy is the learned potential's, at the chemical potentials given, which are in the middle of any range that is left free, and against the pure element for any added atoms. That with no reservoir has each cell at the potentials that favour it least, of those that the two crystals allow. A relaxation has settled once its forces are under 0.12 eV/Å and the next step promises under 0.03 eV, or once they are under 0.35 eV/Å and two steps have gained under 0.03 eV.", "check_against_measurements": {"summary": "This method failed its comparison with measurements on such contacts. Against published electron barriers of 28 contacts on ZnO and β-Ga₂O₃, it was 0.57 eV off (root mean square), and 0.28 eV too low on average. The difference between two contacts was 0.75 eV off, which is worse than the 0.25 eV of predicting none, as it makes barriers vary with the metal far more than measured ones do. Compounds and interface energies are unchecked. That comparison came before the search was made to favour stoichiometric faces, and a rerun of most of its cases was still worse than predicting none. The calculated gaps of ZnO and β-Ga₂O₃ are only 2.50 and 4.19 eV, against a measured 3.35 (as quoted in Allen's thesis, University of Canterbury, 2008) and 4.88 (as quoted by Mock et al., Physical Review B 96, 245205, 2017), so hole barriers are probably too low. So these values are this method's, and aren't known to be a real contact's.", "properties": {}}, "notes": ["on this polar face the barrier is rough, as the potential's slope in the semiconductor's middle is followed in a straight line to the face", "every interface is clean and at 0 K; the search lets the outer 3 to 4 Å of each crystal mix, which for a reactive metal can take up most or all of the contact, as that may be only 11 Å thick", "the search is short and can miss the lowest arrangement, and the barriers have no image lowering or band bending", "the k-mesh is shifted to leave out the zone's centre, so states at a band's very edge aren't sampled; a negative barrier means that the Fermi level lies in the band, and its size is rough", "VASP supplied the band edges' small steps from the k-mesh to the true extrema, and the spin–orbit shift", "in choosing the cells, any more or less O than a stoichiometric face has was priced at whichever end of the semiconductor's range of chemical potentials favours it least", "the search could add or remove outer atoms, so the element that meets the contact needn't be the one that usually ends this face"], "electron_barrier_eV": 0.77, "hole_barrier_eV": 1.73, "hse06_band_gap_eV": 2.5, "interface_energy_J_per_m2": 1.27, "interface_energy_with_no_reservoir_J_per_m2": 1.54, "values_are": "means over the cells", "cells_without_a_result": 0, "barrier_standard_error_eV": 0.23, "barrier_standard_error_is": "from these cells' scatter", "chemical_potentials_against_the_elements_eV": {"Zn": -1.64, "O": -1.64, "Rh": -0.28, "Sb": -0.55}, "cells": [{"contact_face": "(001)", "contact_strains_percent": [3.5, -3.3], "area_angstrom2": 72.7, "formula": "O72Rh51Sb30Zn72", "electron_barrier_eV": 1.0, "hole_barrier_eV": 1.5, "interface_energy_J_per_m2": 1.38, "rough_electron_barrier_at_the_opposite_face_eV": -0.4, "k_mesh": [6, 2, 1], "largest_force_eV_per_angstrom": 0.091, "relaxation_settled": true, "thickest_mixed_layer_angstrom": 0.0, "contact_atoms": 81, "contact_atoms_over_3.6_angstrom_from_the_semiconductors": 71, "structure_from_the_learned_potential": {"lattice_angstrom": [[4.858, 2.805, 0.0], [-6.478, 11.219, 0.0], [-1.602, -2.192, 43.06]], "species": ["Rh", "Rh", "Rh", "Rh", "Rh", "Rh", "Sb", "Sb", "Sb", "Rh", "Rh", "Rh", "Rh", "Sb", "Sb", "Sb", "Zn", "Zn", "Zn", "Zn", "Zn", "Zn", "O", "Zn", "O", "O", "O", "Zn", "O", "O", "O", "O", "Zn", "Zn", "Zn", "Zn", "Zn", "Zn", "Zn", "Zn", "O", "O", "O", "O", "O", "O", "O", "O", "Zn", "Zn", "Zn", "Zn", "Zn", "Zn", "Zn", "Zn", "O", "O", "O", "O", "O", "O", "O", "O", "Zn", "Zn", "Zn", "Zn", "Zn", "Zn", "Zn", "Zn", "O", "O", "O", "O", "O", "O", "O", "O", "Zn", "Zn", "Zn", "Zn", "Zn", "Zn", "Zn", "Zn", "O", "O", "O", "O", "O", "O", "O", "O", "Zn", "Zn", "Zn", "Zn", "Zn", "Zn", "Zn", "Zn", "O", "O", "O", "O", "O", "O", "O", "O", "Zn", "Zn", "Zn", "Zn", "Zn", "Zn", "Zn", "Zn", "O", "O", "O", "O", "O", "O", "O", "O", "Zn", "Zn", "Zn", "Zn", "Zn", "Zn", "Zn", "Zn", "O", "O", "O", "O", "O", "O", "O", "O", "Zn", "Zn", "Zn", "Zn", "Zn", "Zn", "Zn", "Zn", "O", "O", "O", "O", "O", "O", "O", "O", "Sb", "Sb", "Sb", "Rh", "Rh", "Rh", "Rh", "Rh", "Sb", "Sb", "Sb", "Rh", "Rh", "Rh", "Rh", "Rh", "Rh", "Sb", "Sb", "Sb", "Rh", "Rh", "Rh", "Rh", "Rh", "Rh", "Sb", "Sb", "Sb", "Rh", "Rh", "Rh", "Rh", "Rh", "Rh", "Sb", "Sb", "Sb", "Rh", "Rh", "Rh", "Rh", "Rh", "Rh", "Sb", "Sb", "Sb", "Rh", "Rh", "Rh", "Rh", "Rh", "Rh", "Sb", "Sb", "Sb", "Rh", "Rh", "Rh", "Rh", "Rh", "Rh", "Sb", "Sb", "Sb"], "cartesian_positions_angstrom": [[1.874, 2.354, -16.119], [-2.42, 9.853, -16.105], [-0.25, 6.1, -16.058], [4.29, 3.731, -15.528], [-0.049, 11.222, -15.414], [2.143, 7.482, -15.332], [2.044, 4.997, -14.586], [-2.21, 12.403, -14.614], [-0.031, 8.728, -14.558], [-2.256, 7.483, -14.352], [-4.473, 11.197, -14.414], [-0.156, 3.615, -14.383], [2.598, 2.77, -13.366], [-3.843, 9.078, -13.138], [-1.541, 5.374, -13.066], [0.301, 1.41, -13.079], [1.663, 2.797, -10.933], [-3.186, 5.592, -10.874], [-4.836, 8.446, -10.789], [4.755, 2.827, -10.782], [3.238, 5.604, -10.476], [-1.612, 8.431, -10.563], [0.057, 9.356, -10.221], [-3.288, 11.258, -10.61], [0.033, 3.722, -10.138], [-1.621, 12.168, -10.184], [1.563, 0.919, -10.102], [-0.036, 5.593, -10.742], [1.576, 6.539, -10.149], [-1.625, 6.582, -10.052], [-3.201, 9.397, -10.035], [3.181, 3.739, -10.03], [0.027, 9.361, -8.156], [1.595, 0.949, -8.113], [3.22, 3.721, -8.046], [0.029, 3.74, -8.119], [-1.614, 12.17, -8.135], [1.597, 6.559, -8.111], [-3.234, 9.37, -8.036], [-1.619, 6.547, -8.063], [0.003, 5.604, -7.515], [-3.237, 11.255, -7.526], [-1.589, 8.436, -7.527], [3.235, 5.629, -7.549], [4.856, 2.798, -7.505], [-0.006, 11.219, -7.542], [1.612, 8.419, -7.52], [1.603, 2.796, -7.477], [-0.003, 11.22, -5.526], [-3.238, 11.231, -5.52], [1.617, 8.417, -5.513], [-1.61, 8.422, -5.517], [3.236, 5.617, -5.534], [0.001, 5.609, -5.512], [-0.0, -0.002, -5.506], [1.612, 2.804, -5.487], [-1.616, 12.152, -4.92], [1.619, 0.931, -4.914], [0.004, 9.357, -4.92], [-3.239, 9.354, -4.936], [1.619, 6.549, -4.925], [-1.62, 6.552, -4.928], [3.238, 3.75, -4.926], [-0.011, 3.744, -4.917], [-1.619, 12.154, -2.929], [1.619, 0.935, -2.929], [0.0, 9.35, -2.929], [-3.239, 9.35, -2.929], [1.619, 6.545, -2.929], [-1.619, 6.545, -2.929], [3.239, 3.74, -2.929], [0.0, 3.74, -2.929], [0.0, 11.219, -2.296], [-3.239, 11.219, -2.296], [1.619, 8.415, -2.296], [-1.619, 8.415, -2.296], [3.239, 5.61, -2.296], [0.0, 5.61, -2.296], [0.0, 0.0, -2.296], [1.619, 2.805, -2.296], [0.0, 11.219, -0.316], [-3.239, 11.219, -0.316], [1.619, 8.415, -0.316], [-1.619, 8.415, -0.316], [3.239, 5.61, -0.316], [0.0, 5.61, -0.316], [0.0, 0.0, -0.316], [1.619, 2.805, -0.316], [-1.619, 12.154, 0.316], [1.619, 0.935, 0.316], [0.0, 9.35, 0.316], [-3.239, 9.35, 0.316], [1.619, 6.545, 0.316], [-1.619, 6.545, 0.316], [3.239, 3.74, 0.316], [0.0, 3.74, 0.316], [-1.619, 12.154, 2.296], [1.619, 0.935, 2.296], [0.0, 9.35, 2.296], [-3.239, 9.35, 2.296], [1.619, 6.545, 2.296], [-1.619, 6.545, 2.296], [3.239, 3.74, 2.296], [0.0, 3.74, 2.296], [0.0, 11.219, 2.929], [-3.239, 11.219, 2.929], [1.619, 8.415, 2.929], [-1.619, 8.415, 2.929], [3.239, 5.61, 2.929], [0.0, 5.61, 2.929], [0.0, 0.0, 2.929], [1.619, 2.805, 2.929], [0.004, 11.203, 4.906], [-3.238, 11.21, 4.911], [1.617, 8.409, 4.922], [-1.617, 8.402, 4.906], [3.23, 5.616, 4.906], [-0.006, 5.612, 4.906], [0.001, -0.003, 4.893], [1.615, 2.804, 4.911], [-1.613, 12.154, 5.51], [1.616, 0.93, 5.521], [-0.008, 9.34, 5.553], [-3.235, 9.337, 5.529], [1.61, 6.538, 5.553], [-1.621, 6.541, 5.558], [3.244, 3.742, 5.511], [-0.006, 3.744, 5.529], [3.277, 3.744, 7.48], [-1.59, 12.174, 7.479], [-3.228, 9.318, 7.505], [-0.015, 3.753, 7.506], [-1.622, 6.535, 7.543], [1.599, 6.518, 7.539], [-0.026, 9.333, 7.538], [-4.882, 12.134, 7.498], [-3.217, 11.216, 8.043], [1.633, 2.815, 8.044], [1.611, 8.403, 8.12], [-4.858, 8.414, 8.133], [-1.613, 2.795, 8.133], [-1.627, 14.013, 8.181], [-0.022, 5.592, 8.216], [-1.64, 8.393, 8.215], [-3.194, 11.336, 9.98], [1.754, 2.769, 9.982], [1.507, 8.339, 10.091], [3.191, 5.619, 10.114], [-0.006, 11.157, 10.113], [0.056, 5.575, 10.211], [-1.612, 8.463, 10.211], [-6.431, 11.236, 10.205], [-4.808, 12.172, 10.617], [0.004, 9.345, 10.705], [1.626, 6.536, 10.706], [0.071, 3.628, 10.732], [-3.291, 9.45, 10.731], [-1.589, 12.138, 10.769], [3.25, 3.76, 10.77], [-1.633, 6.526, 10.841], [0.444, 2.821, 12.69], [-3.806, 10.179, 12.69], [-2.156, 6.228, 12.835], [-1.478, 11.658, 12.868], [2.882, 4.103, 12.87], [1.022, 0.581, 13.961], [-1.176, 4.248, 14.055], [-3.382, 8.065, 14.054], [1.411, 5.803, 14.197], [-0.743, 9.529, 14.196], [3.601, 2.073, 14.242], [-0.758, 7.034, 14.91], [-2.965, 10.75, 15.188], [1.355, 3.265, 15.189], [-0.561, 12.14, 15.677], [3.76, 4.655, 15.678], [1.617, 8.406, 15.734], [1.154, 0.663, 16.56], [-1.003, 4.41, 16.617], [-3.156, 8.137, 16.616], [3.419, 1.968, 16.839], [1.25, 5.714, 16.816], [-0.898, 9.433, 16.815], [0.643, 2.852, 17.929], [-1.48, 6.62, 17.932], [-3.683, 10.342, 17.927], [2.882, 4.165, 18.188], [0.74, 7.9, 18.212], [-1.426, 11.625, 18.184], [0.275, 0.155, 19.028], [-1.884, 3.902, 19.046], [-4.037, 7.628, 19.043], [2.702, 1.558, 19.698], [0.554, 5.303, 19.717], [-1.605, 9.039, 19.71], [0.454, 2.755, 20.526], [-1.696, 6.493, 20.528], [-3.863, 10.231, 20.522], [3.078, 4.27, 20.789], [0.929, 8.009, 20.811], [-1.24, 11.747, 20.782], [0.945, 0.544, 21.881], [-1.21, 4.286, 21.899], [-3.367, 8.022, 21.888], [3.572, 2.06, 22.148], [1.418, 5.799, 22.179], [-0.743, 9.543, 22.166], [1.32, 3.254, 22.978], [-0.833, 6.993, 22.986], [-2.995, 10.732, 22.968], [3.743, 4.672, 23.659], [1.602, 8.396, 23.677], [-0.559, 12.131, 23.641], [1.138, 0.667, 24.473], [-1.017, 4.404, 24.501], [-3.164, 8.129, 24.483], [3.374, 1.956, 24.74], [1.208, 5.694, 24.781], [-0.936, 9.409, 24.761], [0.636, 2.864, 25.863], [-1.494, 6.606, 25.89], [-3.684, 10.341, 25.831], [2.881, 4.166, 26.108], [0.752, 7.909, 26.137], [-1.432, 11.635, 26.077]]}, "structure_relaxed_in_r2scan": {"lattice_angstrom": [[4.858, 2.805, 0.0], [-6.478, 11.219, 0.0], [-1.583, -2.171, 43.183]], "species": ["Rh", "Rh", "Rh", "Rh", "Rh", "Rh", "Sb", "Sb", "Sb", "Rh", "Rh", "Rh", "Rh", "Sb", "Sb", "Sb", "Zn", "Zn", "Zn", "Zn", "Zn", "Zn", "O", "Zn", "O", "O", "O", "Zn", "O", "O", "O", "O", "Zn", "Zn", "Zn", "Zn", "Zn", "Zn", "Zn", "Zn", "O", "O", "O", "O", "O", "O", "O", "O", "Zn", "Zn", "Zn", "Zn", "Zn", "Zn", "Zn", "Zn", "O", "O", "O", "O", "O", "O", "O", "O", "Zn", "Zn", "Zn", "Zn", "Zn", "Zn", "Zn", "Zn", "O", "O", "O", "O", "O", "O", "O", "O", "Zn", "Zn", "Zn", "Zn", "Zn", "Zn", "Zn", "Zn", "O", "O", "O", "O", "O", "O", "O", "O", "Zn", "Zn", "Zn", "Zn", "Zn", "Zn", "Zn", "Zn", "O", "O", "O", "O", "O", "O", "O", "O", "Zn", "Zn", "Zn", "Zn", "Zn", "Zn", "Zn", "Zn", "O", "O", "O", "O", "O", "O", "O", "O", "Zn", "Zn", "Zn", "Zn", "Zn", "Zn", "Zn", "Zn", "O", "O", "O", "O", "O", "O", "O", "O", "Zn", "Zn", "Zn", "Zn", "Zn", "Zn", "Zn", "Zn", "O", "O", "O", "O", "O", "O", "O", "O", "Sb", "Sb", "Sb", "Rh", "Rh", "Rh", "Rh", "Rh", "Sb", "Sb", "Sb", "Rh", "Rh", "Rh", "Rh", "Rh", "Rh", "Sb", "Sb", "Sb", "Rh", "Rh", "Rh", "Rh", "Rh", "Rh", "Sb", "Sb", "Sb", "Rh", "Rh", "Rh", "Rh", "Rh", "Rh", "Sb", "Sb", "Sb", "Rh", "Rh", "Rh", "Rh", "Rh", "Rh", "Sb", "Sb", "Sb", "Rh", "Rh", "Rh", "Rh", "Rh", "Rh", "Sb", "Sb", "Sb", "Rh", "Rh", "Rh", "Rh", "Rh", "Rh", "Sb", "Sb", "Sb"], "cartesian_positions_angstrom": [[1.914, 2.351, -16.204], [-2.356, 9.87, -16.205], [-0.19, 6.138, -16.16], [4.347, 3.76, -15.495], [0.03, 11.292, -15.401], [2.244, 7.523, -15.302], [2.114, 5.006, -14.666], [-2.179, 12.439, -14.712], [0.015, 8.751, -14.739], [-2.163, 7.527, -14.399], [-4.387, 11.209, -14.425], [-0.074, 3.682, -14.39], [2.598, 2.757, -13.342], [-3.803, 9.047, -13.122], [-1.589, 5.402, -13.027], [0.344, 1.424, -13.104], [1.656, 2.794, -10.931], [-3.21, 5.561, -10.89], [-4.869, 8.42, -10.833], [4.739, 2.826, -10.841], [3.228, 5.594, -10.513], [-1.653, 8.404, -10.647], [0.021, 9.324, -10.226], [-3.311, 11.244, -10.685], [0.02, 3.71, -10.133], [-1.648, 12.166, -10.205], [1.553, 0.909, -10.105], [-0.061, 5.586, -10.774], [1.557, 6.501, -10.139], [-1.65, 6.57, -10.039], [-3.222, 9.39, -10.046], [3.172, 3.732, -10.031], [0.006, 9.348, -8.201], [1.588, 0.938, -8.142], [3.213, 3.71, -8.066], [0.017, 3.733, -8.138], [-1.627, 12.162, -8.186], [1.58, 6.547, -8.132], [-3.244, 9.365, -8.077], [-1.636, 6.543, -8.08], [-0.014, 5.594, -7.496], [-3.244, 11.248, -7.516], [-1.605, 8.432, -7.507], [3.222, 5.621, -7.532], [4.849, 2.784, -7.497], [-0.02, 11.209, -7.544], [1.59, 8.41, -7.51], [1.592, 2.786, -7.468], [-0.009, 11.217, -5.55], [-3.24, 11.228, -5.534], [1.608, 8.416, -5.526], [-1.616, 8.424, -5.524], [3.233, 5.615, -5.542], [-0.005, 5.607, -5.517], [-0.001, -0.008, -5.52], [1.61, 2.799, -5.498], [-1.619, 12.148, -4.907], [1.616, 0.927, -4.902], [-0.002, 9.358, -4.907], [-3.248, 9.35, -4.922], [1.616, 6.546, -4.911], [-1.627, 6.549, -4.914], [3.237, 3.745, -4.914], [-0.012, 3.739, -4.904], [-1.619, 12.154, -2.929], [1.619, 0.935, -2.929], [0.0, 9.35, -2.929], [-3.239, 9.35, -2.929], [1.619, 6.545, -2.929], [-1.619, 6.545, -2.929], [3.239, 3.74, -2.929], [0.0, 3.74, -2.929], [0.0, 11.219, -2.296], [-3.239, 11.219, -2.296], [1.619, 8.415, -2.296], [-1.619, 8.415, -2.296], [3.239, 5.61, -2.296], [0.0, 5.61, -2.296], [0.0, 0.0, -2.296], [1.619, 2.805, -2.296], [0.0, 11.219, -0.316], [-3.239, 11.219, -0.316], [1.619, 8.415, -0.316], [-1.619, 8.415, -0.316], [3.239, 5.61, -0.316], [0.0, 5.61, -0.316], [0.0, 0.0, -0.316], [1.619, 2.805, -0.316], [-1.619, 12.154, 0.316], [1.619, 0.935, 0.316], [0.0, 9.35, 0.316], [-3.239, 9.35, 0.316], [1.619, 6.545, 0.316], [-1.619, 6.545, 0.316], [3.239, 3.74, 0.316], [0.0, 3.74, 0.316], [-1.619, 12.154, 2.296], [1.619, 0.935, 2.296], [0.0, 9.35, 2.296], [-3.239, 9.35, 2.296], [1.619, 6.545, 2.296], [-1.619, 6.545, 2.296], [3.239, 3.74, 2.296], [0.0, 3.74, 2.296], [0.0, 11.219, 2.929], [-3.239, 11.219, 2.929], [1.619, 8.415, 2.929], [-1.619, 8.415, 2.929], [3.239, 5.61, 2.929], [0.0, 5.61, 2.929], [0.0, 0.0, 2.929], [1.619, 2.805, 2.929], [0.005, 11.203, 4.914], [-3.238, 11.215, 4.918], [1.616, 8.411, 4.932], [-1.614, 8.406, 4.912], [3.229, 5.62, 4.914], [-0.004, 5.616, 4.912], [0.004, 0.001, 4.9], [1.617, 2.805, 4.918], [-1.611, 12.156, 5.498], [1.618, 0.932, 5.516], [-0.008, 9.341, 5.548], [-3.234, 9.339, 5.514], [1.61, 6.54, 5.548], [-1.62, 6.543, 5.545], [3.246, 3.744, 5.498], [-0.005, 3.747, 5.515], [3.276, 3.747, 7.476], [-1.592, 12.178, 7.476], [-3.232, 9.326, 7.498], [-0.014, 3.753, 7.498], [-1.623, 6.54, 7.539], [1.595, 6.518, 7.548], [-0.033, 9.337, 7.548], [-4.88, 12.139, 7.507], [-3.216, 11.218, 8.027], [1.632, 2.821, 8.028], [1.611, 8.407, 8.094], [-4.858, 8.42, 8.11], [-1.612, 2.798, 8.11], [-1.629, 14.016, 8.155], [-0.03, 5.588, 8.2], [-1.65, 8.395, 8.2], [-3.191, 11.353, 9.974], [1.762, 2.774, 9.976], [1.502, 8.343, 10.072], [3.198, 5.621, 10.103], [-0.007, 11.173, 10.102], [0.055, 5.564, 10.209], [-1.628, 8.48, 10.209], [-6.437, 11.24, 10.198], [-4.814, 12.176, 10.582], [-0.003, 9.352, 10.648], [1.623, 6.536, 10.648], [0.082, 3.616, 10.727], [-3.301, 9.477, 10.726], [-1.588, 12.148, 10.74], [3.252, 3.765, 10.742], [-1.629, 6.536, 10.831], [0.385, 2.827, 12.694], [-3.836, 10.135, 12.692], [-2.152, 6.233, 12.806], [-1.406, 11.686, 12.877], [2.94, 4.155, 12.878], [0.995, 0.572, 13.946], [-1.282, 4.208, 14.037], [-3.473, 8.0, 14.034], [1.352, 5.788, 14.223], [-0.788, 9.49, 14.215], [3.598, 2.075, 14.228], [-0.812, 7.008, 14.846], [-2.984, 10.745, 15.103], [1.339, 3.257, 15.107], [-0.579, 12.133, 15.706], [3.742, 4.648, 15.712], [1.56, 8.375, 15.798], [1.166, 0.672, 16.55], [-1.008, 4.414, 16.609], [-3.155, 8.133, 16.604], [3.413, 1.97, 16.817], [1.239, 5.684, 16.833], [-0.931, 9.444, 16.825], [0.666, 2.875, 17.924], [-1.471, 6.628, 17.925], [-3.653, 10.355, 17.916], [2.888, 4.163, 18.233], [0.725, 7.894, 18.255], [-1.427, 11.634, 18.222], [0.31, 0.176, 18.981], [-1.852, 3.918, 19.025], [-4.011, 7.65, 19.016], [2.734, 1.58, 19.76], [0.581, 5.321, 19.792], [-1.577, 9.054, 19.778], [0.458, 2.754, 20.533], [-1.701, 6.491, 20.529], [-3.861, 10.238, 20.522], [3.102, 4.28, 20.827], [0.948, 8.018, 20.834], [-1.22, 11.765, 20.814], [0.946, 0.541, 21.921], [-1.207, 4.281, 21.939], [-3.374, 8.03, 21.918], [3.59, 2.071, 22.209], [1.437, 5.809, 22.244], [-0.725, 9.553, 22.219], [1.314, 3.244, 22.978], [-0.844, 6.989, 22.966], [-3.005, 10.73, 22.965], [3.73, 4.664, 23.754], [1.584, 8.381, 23.748], [-0.576, 12.123, 23.729], [1.148, 0.671, 24.506], [-0.998, 4.406, 24.528], [-3.156, 8.138, 24.5], [3.367, 1.951, 24.812], [1.207, 5.685, 24.853], [-0.947, 9.408, 24.819], [0.684, 2.87, 25.903], [-1.447, 6.642, 25.864], [-3.652, 10.366, 25.864], [2.904, 4.182, 26.205], [0.777, 7.923, 26.204], [-1.408, 11.638, 26.165]]}}, {"contact_face": "(100)", "contact_strains_percent": [2.7, -6.9], "area_angstrom2": 63.6, "formula": "O63Rh42Sb25Zn63", "electron_barrier_eV": 0.54, "hole_barrier_eV": 1.96, "interface_energy_J_per_m2": 1.15, "rough_electron_barrier_at_the_opposite_face_eV": -0.32, "k_mesh": [4, 4, 1], "largest_force_eV_per_angstrom": 0.053, "relaxation_settled": true, "thickest_mixed_layer_angstrom": 0.0, "contact_atoms": 67, "contact_atoms_over_3.6_angstrom_from_the_semiconductors": 52, "structure_from_the_learned_potential": {"lattice_angstrom": [[6.478, 5.61, 0.0], [-8.097, 2.805, 0.0], [-0.881, -2.586, 41.451]], "species": ["Rh", "Rh", "Rh", "Rh", "Rh", "Rh", "Rh", "Rh", "Rh", "Sb", "Sb", "Sb", "Sb", "Sb", "Zn", "Zn", "Zn", "Zn", "Zn", "Zn", "O", "O", "O", "O", "O", "O", "Zn", "O", "Zn", "Zn", "Zn", "Zn", "Zn", "Zn", "Zn", "O", "O", "O", "O", "O", "O", "O", "Zn", "Zn", "Zn", "Zn", "Zn", "Zn", "Zn", "O", "O", "O", "O", "O", "O", "O", "Zn", "Zn", "Zn", "Zn", "Zn", "Zn", "Zn", "O", "O", "O", "O", "O", "O", "O", "Zn", "Zn", "Zn", "Zn", "Zn", "Zn", "Zn", "O", "O", "O", "O", "O", "O", "O", "Zn", "Zn", "Zn", "Zn", "Zn", "Zn", "Zn", "O", "O", "O", "O", "O", "O", "O", "Zn", "Zn", "Zn", "Zn", "Zn", "Zn", "Zn", "O", "O", "O", "O", "O", "O", "O", "Zn", "Zn", "Zn", "Zn", "Zn", "Zn", "Zn", "O", "O", "O", "O", "O", "O", "O", "Zn", "Zn", "Zn", "Zn", "Zn", "Zn", "Zn", "O", "O", "O", "O", "O", "O", "O", "Sb", "Rh", "Sb", "Sb", "Sb", "Rh", "Rh", "Rh", "Rh", "Rh", "Rh", "Rh", "Rh", "Sb", "Sb", "Sb", "Sb", "Rh", "Rh", "Rh", "Rh", "Rh", "Rh", "Rh", "Rh", "Sb", "Sb", "Sb", "Sb", "Rh", "Rh", "Rh", "Rh", "Rh", "Rh", "Rh", "Rh", "Sb", "Sb", "Sb", "Sb", "Rh", "Rh", "Rh", "Rh", "Rh", "Rh", "Rh", "Rh", "Sb", "Sb", "Sb", "Sb"], "cartesian_positions_angstrom": [[0.166, 4.517, -16.034], [-3.056, 1.696, -15.799], [1.895, 2.551, -15.425], [5.243, 5.228, -15.206], [-2.443, 4.434, -14.961], [0.608, 7.085, -14.94], [-0.689, 2.41, -13.969], [2.521, 5.065, -13.925], [-4.884, 3.726, -13.556], [-3.525, 6.175, -13.379], [-0.284, 5.098, -13.43], [-7.486, 2.85, -13.367], [-3.134, 1.842, -13.176], [1.626, 2.858, -12.835], [-4.857, 2.892, -10.978], [-3.251, 5.652, -10.738], [-1.584, 8.398, -10.744], [3.199, 5.62, -10.891], [-0.014, 5.604, -10.723], [-1.603, 2.778, -10.797], [1.599, 6.595, -10.221], [-1.615, 0.902, -10.172], [-3.211, 3.767, -10.175], [-1.614, 6.541, -10.097], [3.272, 3.827, -10.037], [-6.444, 3.685, -10.029], [1.623, 2.806, -10.254], [-0.071, 3.756, -10.032], [1.629, 6.572, -8.208], [-3.244, 3.74, -8.177], [-1.618, 6.549, -8.103], [-1.626, 0.939, -8.165], [-6.468, 3.687, -8.038], [3.282, 3.788, -8.035], [-0.048, 3.77, -8.026], [1.622, 2.813, -7.557], [-1.647, 2.794, -7.516], [0.025, 5.65, -7.517], [3.228, 5.659, -7.515], [6.448, 5.612, -7.504], [-3.224, 5.594, -7.508], [-4.826, 2.796, -7.506], [-4.848, 2.803, -5.518], [-3.234, 5.604, -5.512], [-1.63, 2.802, -5.522], [0.008, 5.625, -5.518], [-0.011, 0.003, -5.509], [1.621, 2.808, -5.53], [3.234, 5.627, -5.522], [-6.476, 3.744, -4.928], [3.239, 3.747, -4.931], [-3.238, 3.743, -4.908], [-1.618, 6.547, -4.915], [-1.623, 0.94, -4.909], [-0.001, 3.745, -4.934], [1.621, 6.552, -4.906], [-6.478, 3.74, -2.929], [3.239, 3.74, -2.929], [-3.239, 3.74, -2.929], [-1.619, 6.545, -2.929], [-1.619, 0.935, -2.929], [0.0, 3.74, -2.929], [1.619, 6.545, -2.929], [-4.858, 2.805, -2.296], [-3.239, 5.61, -2.296], [-1.619, 2.805, -2.296], [0.0, 5.61, -2.296], [0.0, 0.0, -2.296], [1.619, 2.805, -2.296], [3.239, 5.61, -2.296], [-4.858, 2.805, -0.316], [-3.239, 5.61, -0.316], [-1.619, 2.805, -0.316], [0.0, 5.61, -0.316], [0.0, 0.0, -0.316], [1.619, 2.805, -0.316], [3.239, 5.61, -0.316], [-6.478, 3.74, 0.316], [3.239, 3.74, 0.316], [-3.239, 3.74, 0.316], [-1.619, 6.545, 0.316], [-1.619, 0.935, 0.316], [0.0, 3.74, 0.316], [1.619, 6.545, 0.316], [-6.478, 3.74, 2.296], [3.239, 3.74, 2.296], [-3.239, 3.74, 2.296], [-1.619, 6.545, 2.296], [-1.619, 0.935, 2.296], [0.0, 3.74, 2.296], [1.619, 6.545, 2.296], [-4.858, 2.805, 2.929], [-3.239, 5.61, 2.929], [-1.619, 2.805, 2.929], [0.0, 5.61, 2.929], [0.0, 0.0, 2.929], [1.619, 2.805, 2.929], [3.239, 5.61, 2.929], [-4.853, 2.802, 4.896], [-3.237, 5.603, 4.906], [-1.626, 2.794, 4.906], [-0.005, 5.61, 4.91], [-0.003, -0.009, 4.902], [1.617, 2.805, 4.914], [3.235, 5.608, 4.904], [-6.474, 3.727, 5.522], [3.246, 3.741, 5.529], [-3.242, 3.735, 5.548], [-1.625, 6.544, 5.547], [-1.619, 0.925, 5.541], [-0.012, 3.738, 5.523], [1.619, 6.55, 5.537], [-3.24, 3.731, 7.521], [1.611, 6.564, 7.508], [-1.63, 6.539, 7.526], [-1.617, 0.9, 7.514], [-6.46, 3.718, 7.488], [3.259, 3.744, 7.507], [-0.031, 3.732, 7.503], [1.62, 2.794, 8.023], [0.004, 5.614, 8.112], [-1.597, 8.417, 8.169], [-3.238, 5.59, 8.168], [3.215, 5.622, 8.149], [-1.642, 2.765, 8.138], [-4.852, 2.811, 8.218], [1.602, 2.888, 9.981], [-7.966, 2.816, 10.137], [-0.057, 5.518, 10.089], [-3.276, 5.636, 10.162], [-1.555, 2.671, 10.108], [3.12, 5.574, 10.118], [-4.837, 2.874, 10.188], [-0.02, 3.686, 10.574], [3.2, 3.732, 10.652], [-6.413, 3.863, 10.818], [-1.613, 6.54, 10.671], [-1.639, 0.767, 10.746], [1.516, 6.605, 10.826], [-3.144, 3.687, 10.863], [4.885, 5.508, 12.772], [-1.586, 6.273, 12.831], [-2.431, 3.82, 12.884], [1.851, 2.104, 12.877], [0.992, 6.572, 12.934], [-0.626, 2.086, 13.621], [2.579, 4.614, 13.465], [-6.925, 2.829, 14.31], [-3.972, 5.352, 14.276], [-3.458, 1.846, 14.386], [-0.06, 4.58, 14.612], [4.827, 5.402, 15.447], [1.575, 2.55, 15.598], [-4.872, 3.452, 15.84], [-1.689, 6.288, 15.589], [-0.888, 2.11, 16.168], [2.38, 4.953, 16.008], [-2.461, 4.011, 16.462], [0.707, 6.758, 16.449], [0.629, 0.371, 17.306], [3.859, 3.217, 17.266], [0.226, 4.139, 17.591], [-3.026, 1.304, 17.611], [-4.762, 3.341, 18.439], [-1.533, 6.138, 18.288], [1.719, 2.41, 18.71], [4.96, 5.191, 18.749], [-2.32, 3.813, 19.074], [0.891, 6.595, 19.052], [-0.717, 1.939, 19.438], [2.515, 4.747, 19.438], [-7.066, 2.696, 20.245], [-3.811, 5.534, 20.237], [-0.223, 4.644, 20.571], [-3.463, 1.818, 20.59], [1.546, 2.594, 21.306], [4.788, 5.405, 21.336], [-4.964, 3.536, 21.749], [-1.7, 6.362, 21.769], [-0.882, 2.14, 22.052], [2.351, 4.932, 22.026], [-2.51, 3.995, 22.392], [0.748, 6.782, 22.484], [0.598, 0.428, 23.206], [3.81, 3.243, 23.256], [0.309, 4.056, 23.59], [-2.973, 1.228, 23.576], [-4.764, 3.298, 24.319], [-1.482, 6.142, 24.329], [1.784, 2.375, 24.901], [4.969, 5.138, 24.876], [-2.316, 3.787, 24.946], [0.945, 6.567, 25.11]]}, "structure_relaxed_in_r2scan": {"lattice_angstrom": [[6.478, 5.61, 0.0], [-8.097, 2.805, 0.0], [-0.886, -2.598, 41.502]], "species": ["Rh", "Rh", "Rh", "Rh", "Rh", "Rh", "Rh", "Rh", "Rh", "Sb", "Sb", "Sb", "Sb", "Sb", "Zn", "Zn", "Zn", "Zn", "Zn", "Zn", "O", "O", "O", "O", "O", "O", "Zn", "O", "Zn", "Zn", "Zn", "Zn", "Zn", "Zn", "Zn", "O", "O", "O", "O", "O", "O", "O", "Zn", "Zn", "Zn", "Zn", "Zn", "Zn", "Zn", "O", "O", "O", "O", "O", "O", "O", "Zn", "Zn", "Zn", "Zn", "Zn", "Zn", "Zn", "O", "O", "O", "O", "O", "O", "O", "Zn", "Zn", "Zn", "Zn", "Zn", "Zn", "Zn", "O", "O", "O", "O", "O", "O", "O", "Zn", "Zn", "Zn", "Zn", "Zn", "Zn", "Zn", "O", "O", "O", "O", "O", "O", "O", "Zn", "Zn", "Zn", "Zn", "Zn", "Zn", "Zn", "O", "O", "O", "O", "O", "O", "O", "Zn", "Zn", "Zn", "Zn", "Zn", "Zn", "Zn", "O", "O", "O", "O", "O", "O", "O", "Zn", "Zn", "Zn", "Zn", "Zn", "Zn", "Zn", "O", "O", "O", "O", "O", "O", "O", "Sb", "Rh", "Sb", "Sb", "Sb", "Rh", "Rh", "Rh", "Rh", "Rh", "Rh", "Rh", "Rh", "Sb", "Sb", "Sb", "Sb", "Rh", "Rh", "Rh", "Rh", "Rh", "Rh", "Rh", "Rh", "Sb", "Sb", "Sb", "Sb", "Rh", "Rh", "Rh", "Rh", "Rh", "Rh", "Rh", "Rh", "Sb", "Sb", "Sb", "Sb", "Rh", "Rh", "Rh", "Rh", "Rh", "Rh", "Rh", "Rh", "Sb", "Sb", "Sb", "Sb"], "cartesian_positions_angstrom": [[0.155, 4.559, -16.116], [-3.08, 1.716, -15.768], [1.894, 2.614, -15.423], [5.246, 5.293, -15.213], [-2.438, 4.454, -15.006], [0.618, 7.11, -14.973], [-0.685, 2.429, -13.943], [2.562, 5.082, -13.904], [-4.859, 3.751, -13.572], [-3.478, 6.21, -13.389], [-0.263, 5.108, -13.479], [-7.47, 2.87, -13.371], [-3.126, 1.861, -13.166], [1.644, 2.879, -12.85], [-4.874, 2.881, -10.991], [-3.25, 5.643, -10.745], [-1.584, 8.374, -10.756], [3.192, 5.592, -10.93], [-0.036, 5.584, -10.76], [-1.603, 2.753, -10.841], [1.588, 6.574, -10.239], [-1.622, 0.878, -10.187], [-3.215, 3.749, -10.193], [-1.618, 6.524, -10.075], [3.267, 3.815, -10.032], [-6.446, 3.671, -10.018], [1.616, 2.792, -10.28], [-0.086, 3.734, -10.037], [1.625, 6.56, -8.242], [-3.246, 3.726, -8.206], [-1.62, 6.539, -8.104], [-1.631, 0.927, -8.195], [-6.471, 3.676, -8.046], [3.28, 3.779, -8.049], [-0.055, 3.761, -8.048], [1.616, 2.803, -7.549], [-1.652, 2.781, -7.516], [0.027, 5.639, -7.51], [3.223, 5.651, -7.516], [6.441, 5.605, -7.495], [-3.23, 5.578, -7.503], [-4.826, 2.781, -7.509], [-4.846, 2.796, -5.532], [-3.236, 5.598, -5.519], [-1.633, 2.797, -5.534], [0.01, 5.62, -5.526], [-0.013, 0.0, -5.513], [1.618, 2.805, -5.538], [3.232, 5.626, -5.536], [-6.474, 3.739, -4.924], [3.237, 3.745, -4.925], [-3.239, 3.736, -4.902], [-1.619, 6.541, -4.911], [-1.626, 0.936, -4.903], [-0.004, 3.738, -4.926], [1.62, 6.547, -4.9], [-6.478, 3.74, -2.929], [3.239, 3.74, -2.929], [-3.239, 3.74, -2.929], [-1.619, 6.545, -2.929], [-1.619, 0.935, -2.929], [0.0, 3.74, -2.929], [1.619, 6.545, -2.929], [-4.858, 2.805, -2.296], [-3.239, 5.61, -2.296], [-1.619, 2.805, -2.296], [0.0, 5.61, -2.296], [0.0, 0.0, -2.296], [1.619, 2.805, -2.296], [3.239, 5.61, -2.296], [-4.858, 2.805, -0.316], [-3.239, 5.61, -0.316], [-1.619, 2.805, -0.316], [0.0, 5.61, -0.316], [0.0, 0.0, -0.316], [1.619, 2.805, -0.316], [3.239, 5.61, -0.316], [-6.478, 3.74, 0.316], [3.239, 3.74, 0.316], [-3.239, 3.74, 0.316], [-1.619, 6.545, 0.316], [-1.619, 0.935, 0.316], [0.0, 3.74, 0.316], [1.619, 6.545, 0.316], [-6.478, 3.74, 2.296], [3.239, 3.74, 2.296], [-3.239, 3.74, 2.296], [-1.619, 6.545, 2.296], [-1.619, 0.935, 2.296], [0.0, 3.74, 2.296], [1.619, 6.545, 2.296], [-4.858, 2.805, 2.929], [-3.239, 5.61, 2.929], [-1.619, 2.805, 2.929], [0.0, 5.61, 2.929], [0.0, 0.0, 2.929], [1.619, 2.805, 2.929], [3.239, 5.61, 2.929], [-4.847, 2.793, 4.896], [-3.234, 5.595, 4.909], [-1.619, 2.786, 4.906], [0.003, 5.601, 4.911], [0.003, -0.015, 4.904], [1.625, 2.798, 4.921], [3.24, 5.598, 4.905], [-6.467, 3.718, 5.511], [3.252, 3.735, 5.529], [-3.235, 3.724, 5.538], [-1.618, 6.534, 5.532], [-1.616, 0.916, 5.534], [-0.008, 3.729, 5.517], [1.626, 6.54, 5.531], [-3.225, 3.704, 7.514], [1.628, 6.546, 7.505], [-1.616, 6.518, 7.512], [-1.615, 0.878, 7.509], [-6.444, 3.697, 7.482], [3.271, 3.733, 7.515], [-0.024, 3.711, 7.502], [1.629, 2.775, 7.996], [0.019, 5.594, 8.094], [-1.591, 8.395, 8.135], [-3.221, 5.564, 8.138], [3.225, 5.607, 8.164], [-1.63, 2.738, 8.143], [-4.836, 2.789, 8.209], [1.627, 2.834, 9.957], [-7.944, 2.772, 10.101], [-0.032, 5.488, 10.07], [-3.251, 5.603, 10.132], [-1.518, 2.628, 10.112], [3.127, 5.539, 10.144], [-4.827, 2.857, 10.185], [0.01, 3.657, 10.562], [3.228, 3.688, 10.605], [-6.419, 3.815, 10.756], [-1.592, 6.501, 10.647], [-1.609, 0.72, 10.77], [1.527, 6.583, 10.838], [-3.109, 3.657, 10.857], [4.972, 5.526, 12.774], [-1.563, 6.252, 12.826], [-2.443, 3.814, 12.858], [1.816, 2.215, 12.89], [1.015, 6.584, 12.932], [-0.665, 2.132, 13.676], [2.655, 4.683, 13.503], [-6.928, 2.853, 14.206], [-3.983, 5.335, 14.219], [-3.481, 1.902, 14.393], [-0.043, 4.649, 14.623], [4.814, 5.475, 15.419], [1.541, 2.58, 15.539], [-4.907, 3.5, 15.834], [-1.728, 6.336, 15.562], [-0.889, 2.143, 16.237], [2.374, 4.976, 16.039], [-2.471, 4.038, 16.436], [0.695, 6.792, 16.41], [0.635, 0.414, 17.311], [3.845, 3.272, 17.265], [0.263, 4.136, 17.603], [-3.012, 1.276, 17.611], [-4.744, 3.34, 18.401], [-1.529, 6.146, 18.219], [1.751, 2.409, 18.776], [4.989, 5.189, 18.793], [-2.31, 3.838, 19.065], [0.89, 6.598, 19.019], [-0.712, 1.961, 19.459], [2.523, 4.772, 19.465], [-7.04, 2.672, 20.255], [-3.81, 5.507, 20.263], [-0.265, 4.707, 20.6], [-3.48, 1.881, 20.6], [1.507, 2.61, 21.341], [4.757, 5.417, 21.34], [-4.994, 3.56, 21.799], [-1.714, 6.412, 21.858], [-0.935, 2.168, 22.07], [2.31, 4.963, 22.03], [-2.539, 4.045, 22.45], [0.735, 6.812, 22.579], [0.564, 0.47, 23.24], [3.775, 3.318, 23.306], [0.287, 4.067, 23.589], [-2.974, 1.222, 23.575], [-4.783, 3.334, 24.358], [-1.492, 6.184, 24.42], [1.774, 2.415, 24.953], [4.93, 5.161, 24.953], [-2.341, 3.822, 25.0], [0.946, 6.599, 25.183]]}}], "notes_on_the_results": {"notes": ["the search could add or remove atoms at the chemical potentials given, as if from a reservoir, and the interface energy includes what that gained; had the two crystals been their only source, with pure elements left over, the same cells would give 1.54 J/m², or less if those elements reacted in turn"]}, "run_times": ["structure search with the learned potential PET-MAD, 2 runs (193 to 225 atoms): 644 to 1,095 s each on 16 vCPUs (AMD EPYC, Intel Xeon).", "r²SCAN relaxation in our DFT code, 2 runs (193 to 225 atoms): 410 to 1,453 s each on 16 vCPUs (Intel Xeon).", "r²SCAN single point in our DFT code (225 atoms): 583 s on 60 vCPUs (AMD EPYC).", "r²SCAN single point in our DFT code (193 atoms): 162 s on 60 vCPUs (AMD EPYC)."]}